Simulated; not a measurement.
{"formula": "HfZrO4", "space_group": "P-1", "property": "barrier to an ion's migration", "of": {"ion": "O", "charge": -2, "mechanism": "vacancy", "path": "the easiest"}, "method": {"name": "HSE06 in a supercell, on paths from nudged elastic bands in the learned potential PET-MAD", "program": "The DFT code, with UPET 0.3.1 and ASE 3.30 for the paths", "known_error": "In our tests on 21 barriers of charged defects in insulators, nearly all of them vacancies, HSE06 missed the measured one by 0.16 eV on average and was too low in 17, where r²SCAN missed by 0.13 eV."}, "notes": ["The barrier is the least energy, above the lowest form of one isolated vacancy, at which the hops that were found join into an endless path. The energy to make the vacancy, its binding to other defects, and zero-point motion are left out.", "The supercell has 48 atoms and repeats every 8.5 Å, with the crystal's lattice held. The vacancy is made by removing O²⁻, against a uniform background charge, so no polaron goes with it. The lattice is r²SCAN's, and HSE06's own could give another barrier. The potential has no notion of charge, so its own energies may be those of another charge.", "The potential's own values come from structures that the learned potential PET-MAD relaxed and DFT didn't. The potential was trained on r²SCAN, and has no notion of charge.", "HSE06 samples the supercell's whole zone with one special k-point.", "The limiting hop is that of DFT's path, and needn't be the one that sets the potential's own barrier.", "An element's sites are numbered in the order in which the structure lists them.", "Fixed settings of the search for hops, unless a run says otherwise: BFGS relaxes the defect's forms to 0.015 eV/Å or for 150 steps, whichever comes first. A band starts with 5 to 9 images between its ends, and has springs of 1 eV/Å² and the improved tangent. FIRE moves it to 0.3 eV/Å or for 25 steps, and then, with its top image climbing and looser limits for the others, to 0.04 eV/Å or for 80 steps. A band that passes a resting place is split there. A top image that hasn't settled is then moved on its own, by BFGS. A hop is given up if its ends relax to other places, if over 0.12 eV/Å is left on its top image, or if an atom jumps over 2.2 Å between images. In a larger cell BFGS relaxes each form and saddle to 0.01 eV/Å or for 110 steps, with a saddle kept from moving along its band. Any band still running 120 minutes into the search is stopped, and so is any relaxation at 180 minutes.", "Fixed settings of DFT's correction of a hop: it takes up to 10 quasi-Newton steps, which start from the potential's force constants and move no atom over 0.2 Å. They end once the next is predicted to change the energy by under 0.02 eV, or 0.06 after the last that is allowed, and that change is added. A saddle whose first forces reach 0.15 eV/Å (rms) is also tested by a step off it, if any step is left. HSE06 takes its own such steps after the semilocal functional's, from that one's geometry and force constants wherever it has settled the cell.", "The values leave out spin–orbit coupling.", "The remaining notes are on the crystal's structure and ground state.", "The gap in r²SCAN is typically 20 to 30% too narrow, by our tests."], "caution": "Some of these results are doubtful; see the notes after them.", "values": {"barrier_eV": 0.93, "path_crosses_the_crystal": "along [0 1 −1]", "hops_calculated_in_DFT": [{"between": "O3 and O2", "length_Å": 2.54, "saddle_above_the_lowest_form_eV": 0.82}, {"between": "O4 and O4", "length_Å": 2.56, "saddle_above_the_lowest_form_eV": 0.86}, {"between": "O4 and O3", "length_Å": 2.78, "saddle_above_the_lowest_form_eV": 0.88}, {"between": "O3 and O3", "length_Å": 2.59, "direction": "along [1 −2 2]", "saddle_above_the_lowest_form_eV": 0.93}, {"between": "O4 and O3", "length_Å": 2.81, "saddle_above_the_lowest_form_eV": 0.96}, {"between": "O2 and O2", "length_Å": 2.56, "saddle_above_the_lowest_form_eV": 1.08}, {"between": "O4 and O3", "length_Å": 2.84, "saddle_above_the_lowest_form_eV": 1.3}, {"between": "O4 and O3", "length_Å": 2.83, "saddle_above_the_lowest_form_eV": 1.41}], "energy_above_the_lowest_form_eV": {"O3": 0.0, "O4": 0.0, "O2": 0.75, "O1": 0.91}, "neighbours_of_the_moving_ion": {"at_the_limiting_saddle": "2 Zr at 1.89 Å and 6 O at 2.54 to 2.96 Å", "nearest_other_atom_there": "Hf at 3.45 Å", "nearest_Zr_there_had_they_not_moved": "1.66 Å", "nearest_Zr_when_it_is_on_its_lattice_site": "2 at 2.06 to 2.15 Å"}, "by_the_learned_potential_alone": {"barrier_without_size_correction_eV": 0.9, "energies_along_the_limiting_hop_without_size_correction_eV": [0.11, 0.49, 1.13, 1.37, 1.08, 0.45, 0.12], "limiting_hop_bows_by_Å": 0.0}}, "structure": {"cell": {"a": 5.134, "b": 5.204, "c": 5.313, "alpha": 89.89, "beta": 80.57, "gamma": 89.85}, "sites": [["Hf", "2i", 0.223, 0.4588, 0.2084], ["Zr", "2i", 0.2246, 0.0427, 0.7095], ["O", "2i", 0.0505, 0.7553, 0.9783], ["O", "2i", 0.052, 0.7404, 0.4781], ["O", "2i", 0.429, 0.1673, 0.3436], ["O", "2i", 0.4319, 0.3343, 0.8448]], "relaxed_in": "r²SCAN", "starting_structure": "an ordered model of a disordered alloy, made by putting other elements into a structure from the Materials Project or the Crystallography Open Database and relaxing it with the learned potential PET-OMat"}, "ground_state": {"method": "r²SCAN", "program": "dft", "energy_above_hull_meV_per_atom": 0, "magnetic_order": "none"}, "notes_on_the_results": {"notes": ["As the potential relaxes it in this supercell, without DFT, the vacancy is lowest at O4. It is 0.11 eV higher at O3, 0.55 eV higher at O2 and 0.57 eV higher at O1.", "The barrier isn't corrected for the strain between the defect and its periodic copies, which is often worth 0.1 eV. The potential's correction, from a cell of 288 atoms (15.9 Å), wasn't applied, since the potential is too far from HSE06 here. By a sum over point charges, the charge's interaction with its copies makes the barrier too high by about 0.7 eV divided by the static permittivity, which wasn't calculated.", "For comparison, r²SCAN by the DFT code puts the limiting saddle 1.04 eV above the same form of the vacancy, in the same supercell, where HSE06 has 0.93.", "On the vacancy as r²SCAN had relaxed it, HSE06 found forces of 0.15 eV/Å (rms), and took 1 step, which moved atoms by up to 0.04 Å. On the saddle as r²SCAN had relaxed it, HSE06 found forces of 0.15 eV/Å (rms), and took 1 step, which moved atoms by up to 0.06 Å.", "HSE06's barrier was sought only for the easiest path. In the semilocal functional, the easiest path takes 0.91 eV, and joining hops into one network in all three directions takes 1.06 eV, by a calculation that rests partly on structures which only the potential relaxed.", "In the supercell the potential has 0.87 eV for the saddle that limits its own easiest path, and on the same structures, with no atom moved, a second potential, PET-OMat, has 0.90 eV.", "The search follows a limited number of forms and hops, and can miss a lower path. Of 29 candidate hops, 10 were followed to a saddle."]}, "run_times": {"this_property": ["HSE06 single point, 32 runs: from 9 s (12 atoms, 3×3×3 k-mesh) to 54 s (47 atoms, 1 k-point, charged cell) on 16 vCPUs (AMD EPYC), summing to 12 min.", "r²SCAN single point, 37 runs: from 4 s (12 atoms, 3×3×3 k-mesh) to 16 s (47 atoms, 1 k-point, charged cell) on 4 vCPUs (AMD EPYC), summing to 7.5 min.", "The learned potential PET-MAD, relaxations and nudged elastic bands for a vacancy's hops (47 atoms, at least 10 paths, minima and saddles relaxed again with 287 atoms): 6.7 min on 16 vCPUs (AMD EPYC).", "The learned potential PET-MAD, finite-difference Hessian to precondition DFT's steps, 12 runs (47 atoms): 34 to 44 s each on 4 vCPUs (AMD EPYC), summing to 8.0 min.", "Together these used 6.0 vCPU-hours."]}}